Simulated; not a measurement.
{"formula": "C22H24N4O4Zn", "space_group": "P-1", "property": "point defect", "of": {"defect": "C vacancy", "site": ["C", "2i", 0.3915, 0.1019, 0.3382]}, "method": {"name": "r²SCAN+rVV10 supercell at one k-point, searched from several starting structures in PBEsol, corrected for its size, and set against HSE06's band edges", "program": "VASP 6.6.1, with our DFT code for the band edges and the permittivity, and pydefect 0.10.1 for the correction"}, "notes": ["Only the nearest neighbours are listed, so longer bonds may be left out.", "The remaining notes are on the crystal's structure and ground state.", "The gap in r²SCAN+rVV10 is typically 20 to 30% too narrow, by our tests."], "caution": "Some of these results are doubtful; see the notes after them.", "values": {"stable_charges": null, "transition_levels": null, "formation_energy_with_fermi_level_at_valence_band_top_eV": null, "formation_energy_with_fermi_level_in_mid_gap_eV": null}, "structure": {"cell": {"a": 6.877, "b": 8.17, "c": 9.803, "alpha": 82.42, "beta": 73.13, "gamma": 75.07}, "sites": [["N", "2i", 0.0771, 0.0431, 0.4933], ["N", "2i", 0.2708, 0.8917, 0.8213], ["H", "2i", 0.0796, 0.6785, 0.4084], ["H", "2i", 0.0772, 0.4793, 0.3533], ["H", "2i", 0.0952, 0.7566, 0.7658], ["H", "2i", 0.162, 0.4688, 0.7777], ["H", "2i", 0.1966, 0.956, 0.2887], ["H", "2i", 0.2992, 0.5689, 0.2829], ["H", "2i", 0.3273, 0.3784, 0.0942], ["H", "2i", 0.3037, 0.2391, 0.5286], ["H", "2i", 0.35, 0.5, 0.9281], ["H", "2i", 0.3652, 0.6577, 0.5417], ["H", "2i", 0.471, 0.0169, 0.862], ["H", "2i", 0.5148, 0.2943, 0.9408], ["Zn", "1a", 0, 0, 0], ["C", "2i", 0.0409, 0.696, 0.2], ["C", "2i", 0.1145, 0.3577, 0.8369], ["C", "2i", 0.1287, 0.5972, 0.3184], ["C", "2i", 0.2018, 0.2901, 0.9511], ["C", "2i", 0.2113, 0.0284, 0.37], ["C", "2i", 0.2445, 0.7916, 0.734], ["C", "2i", 0.3566, 0.3727, 0.9793], ["C", "2i", 0.3956, 0.7379, 0.6093], ["C", "2i", 0.3915, 0.1019, 0.3382], ["C", "2i", 0.4216, 0.2061, 0.4293], ["C", "2i", 0.4506, 0.9405, 0.787], ["O", "2i", 0.1168, 0.8218, 0.1417], ["O", "2i", 0.164, 0.1614, 0.0329]], "relaxed_in": "r²SCAN+rVV10", "starting_structure": "a measured one from the Crystallography Open Database"}, "ground_state": {"method": "r²SCAN+rVV10", "program": "our DFT code", "energy_above_hull_meV_per_atom": 207, "magnetic_order": "none"}, "notes_on_the_results": {"notes": ["Charges from +2 to −2 were calculated, in a supercell of 110 atoms whose images lie 9.2 Å apart. There, at one mean-value k-point, away from Γ, VASP relaxed 18 defect structures with PBEsol, and then, with r²SCAN+rVV10, the best at each charge that the defect held. A relaxation stops, often at its first step in the second functional, once it is predicted to gain under 4 meV more in the first or 8 meV in the second, and that gain is counted. One that runs out of steps may have up to 50 meV left. The size correction (after Kumagai and Oba) uses a static permittivity of 3.2 to 5.0 by axis. Of three sites it is on the one that is lowest at a charge of 0, by 0.11 and 0.26 eV in PBEsol. Its other charges were started only there, and on another site its levels may differ. Of the eleven sites that C has, only three were calculated.", "The band edges are HSE06's, by our DFT code, 2.9 eV apart. Aligned by the mean electrostatic potential, HSE06's valence-band top lies 0.62 eV below r²SCAN+rVV10's, and its conduction-band bottom 0.41 eV above r²SCAN+rVV10's, whose gap is 1.84 eV with the supercell's settings. Unless it is said below, a deep level stays put while those edges move, so its depth changes by that edge's shift.", "The defect's levels aren't settled, since at a charge of +2 the whole cell rearranged. Started from the same rearrangement, the perfect supercell gains nothing that matters in PBEsol, so the rearrangement is the defect's own, and reaches too far for this cell.", "The study goes on without counting those runs of the defect, so none of the numbers below is settled. That leaves no calculated state at a charge of +2, though one there may be stable. It may lie far lower, so any formation energy below may be far too high, and any charge beyond those that were calculated is a guess. The states that are counted give no level in the gap.", "At a charge of 0, one H atom nearby moves 3.0 Å, into the empty site, and then has 1 C at 1.12 Å, while one other H atom moves 1.9 Å towards the site, and 3 atoms have between them formed 2 C–C bonds of 1.49 Å.", "Formation energy, not settled: 1.07 eV with the Fermi level in mid-gap (1.07 eV at the valence-band top and 1.07 eV at the conduction-band bottom), with a chemical potential, counted from the element at 0 K, of 0.00 eV for C, in equilibrium with elemental C, solid CH₄ from the Materials Project and solid NH₃ from the Materials Project. By these energies the crystal can't form from H₂, N₂ and O₂ at 1000 K and 1 bar (−0.71 eV for H, −1.03 eV for N and −1.10 eV for O), so, of the growths that its competing phases allow, the one that needs the least of those gases is taken, whether or not it is the best. These energies put the crystal 207 meV per atom above its competing phases of other formulas, so it is taken as level with them, which narrows the chemical potentials' range or fixes them.", "At a charge of +2 at least one starting structure didn't settle, or rearranged the whole cell, and is left out.", "These further numbers aren't settled. A state at a charge of +2 isn't counted, since the whole cell rearranged. If it is counted, then by r²SCAN+rVV10's own states, at +2, 0, −1 and −2, the uncounted state at a charge of +2 misses being stable by 0.86 eV.", "The remaining notes are on the crystal's structure and ground state.", "Its volume ends 7% smaller than in the measured structure from which it began. The calculation leaves out thermal and zero-point expansion."], "on_the_method": {"known_error": "This sort of defect wasn't checked systematically, but donors' levels deeper than 0.1 eV were 0.4 eV from measured ones on average, and anion vacancies' 0.6 eV; formation energies were 0.5 eV off for Schottky and Frenkel pairs, nearly all in halides, and a like calculation of neutral oxygen vacancies was 0.8 eV off."}}, "run_times": {"this_property": ["Our DFT code, r²SCAN single point, 2 runs (55 atoms): 8 s (18 k-points) and 20 s (96 k-points) on 16 vCPUs (AMD EPYC).", "Our DFT code, r²SCAN single point with band energies, 3 runs (55 atoms): from 11 s (18 k-points, bands at 30 k-points) to 22 s (18 k-points, bands at 92 k-points) on 16 vCPUs, summing to 48 s.", "Our DFT code, HSE06 single point with band energies (55 atoms, 18 k-points, bands at 2 k-points): 3.2 min on 32 vCPUs (Intel Xeon).", "Our DFT code, r²SCAN DFPT Γ-point phonons, permittivity and Born charges with their ground state (55 atoms, 32 k-points, further k-points of its own for the field's response): 3.3 min on 16 vCPUs (Intel Xeon).", "pydefect, finite-size charge corrections, 17 runs: 2 to 4 s each on 4 vCPUs, summing to 41 s.", "Its runs, timed or not, include those on the perfect crystal, and any on an element, but not those behind its hull of competing phases."]}}